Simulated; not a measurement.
{"formula": "BaFeO2Br", "space_group": "C2/m", "property": "effective masses", "method": {"name": "r²SCAN+U without spin–orbit coupling or phonons, as the bare bands' conductivity masses, averaged over each edge's carriers at 300 K", "program": "The DFT code and BoltzTraP2 26.3.1"}, "notes": ["A carrier's mass is the harmonic mean over directions.", "The distance to the next band is the least at one k-point, among the states within 0.1 eV of the edge.", "The masses are averaged over magnetic domains.", "The moments are held in their order, which a real crystal may have lost at 300 K. Another order, even of nearly the same energy, can halve or double a heavy mass.", "Values are capped at 50 mₑ. A heavier mass is only rough, and the interpolation's noise can make it far too light.", "These masses can depend strongly on the U, and with the same U two codes differed by a quarter in one of our tests. Real carriers in such a crystal may hop as small polarons, which are left out.", "The remaining notes are on the crystal's structure and ground state.", "In our tests on oxides, the gap in r²SCAN with a U missed measured ones by 0.5 eV on average, and was about as often too wide as too narrow.", "r²SCAN+U can choose the wrong magnetic order, or give one to a crystal that really has none."], "caution": "Some of these results are doubtful; see the notes after them.", "values": {"electron_mass_mₑ": 30, "electron_masses_by_direction_mₑ": {"along a": 19, "along b": 23, "normal to the ab plane": "over 50"}, "electron_density_of_states_mass_mₑ": 13, "effective_density_of_conduction_states_at_300_K_per_cm3": 1.2e+21, "distance_to_the_next_conduction_band_of_its_spin_eV": 0.0, "hole_mass_mₑ": 8.7, "hole_masses_by_direction_mₑ": {"along b": 3.1, "along a": 39, "normal to the ab plane": "over 50"}, "hole_density_of_states_mass_mₑ": 12, "effective_density_of_valence_states_at_300_K_per_cm3": 1e+21, "distance_to_the_next_valence_band_of_its_spin_eV": 0.33}, "structure": {"cell": {"a": 10.283, "b": 4.074, "c": 10.509, "beta": 102.22}, "sites": [["Ba", "4i", 0.0974, 0, 0.2709], ["Fe", "4i", 0.3615, 0, 0.9986], ["O", "4i", 0.1828, 0, 0.0351], ["O", "4i", 0.4789, 0, 0.8702], ["Br", "4i", 0.1636, 0, 0.615]], "relaxed_in": "r²SCAN+U (U = 2.5 eV on Fe)", "starting_structure": "a guess, made by putting other elements into a structure that a learned potential had relaxed, and scaling its cell"}, "ground_state": {"method": "r²SCAN+U", "program": "dft", "energy_above_hull_meV_per_atom": 82, "magnetic_order": "antiferromagnetic"}, "notes_on_the_results": {"notes": ["Electrons: 18.6 mₑ along a, 23.1 along b and 350 normal to the ab plane, with a harmonic mean of 30.0. Their density-of-states mass, with all bands and valleys, is 13.4 mₑ. At the edge's own wavevector, the next band of its spin lies 0.15 eV higher. Among the states within 0.1 eV of the edge, that vertical distance falls to zero.", "Holes: 3.13 mₑ along b, 38.8 along a and 910 normal to the ab plane, with a harmonic mean of 8.67. Their density-of-states mass, with all bands and valleys, is 11.8 mₑ. At the edge's own wavevector, the next band of its spin lies 0.55 eV lower. Among the states within 0.1 eV of the edge, that vertical distance falls to about 0.33 eV.", "The magnetic cell is twice as large as the crystal's primitive cell. That folds the bands, so the next band can be the same one, brought from another wavevector.", "The remaining notes are on the crystal's structure and ground state.", "In its magnetic order, a distortion strains the crystal by up to 0.3% and shifts atoms by up to 0.02 Å, which is averaged out in the structure that is given."], "on_the_method": {"known_error": "We have no test on magnets or on bands as narrow as its electrons' and holes', whose masses depend strongly on the functional and the U, and whose real carriers often hop as small polarons."}}, "run_times": {"this_property": ["r²SCAN+U single point with band energies, 5 runs (20 atoms, 105 k-points, spin-polarised): from 30 s (bands at 2 k-points) to 2.0 min (bands at 320 k-points) on 16 vCPUs (Intel Xeon), summing to 6.0 min.", "BoltzTraP2, band interpolation and Boltzmann transport (20 atoms, 14 bands, 333 irreducible k-points): 4 s on 4 vCPUs (AMD EPYC).", "Together these used 97 vCPU-minutes."]}}